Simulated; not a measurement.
{"formula": "C9H7AgN2", "space_group": "P2_1", "property": "point defect", "of": {"defect": "Si on N's site", "site": ["N", "2a", 0.0454, 0.4695, 0.4689]}, "method": {"name": "r²SCAN+rVV10 supercell at one k-point, searched from several starting structures in PBEsol, corrected for its size, and set against HSE06's band edges", "program": "VASP 6.6.1, with our DFT code for the band edges and the permittivity, and pydefect 0.10.1 for the correction", "known_error": "Twenty-four acceptors' levels were 0.26 eV from measured ones on average, and mostly too deep; formation energies were 0.5 eV off for Schottky and Frenkel pairs, nearly all in halides, and a like calculation of neutral oxygen vacancies was 0.8 eV off."}, "notes": ["Only the nearest neighbours are listed, so longer bonds may be left out.", "The remaining notes are on the crystal's structure and ground state.", "The gap in r²SCAN+rVV10 is typically 20 to 30% too narrow, by our tests."], "caution": "Some of these results are doubtful; see the notes after them.", "values": {"stable_charges": null, "transition_levels": null, "formation_energy_with_fermi_level_at_valence_band_top_eV": null, "formation_energy_with_fermi_level_in_mid_gap_eV": null}, "structure": {"cell": {"a": 9.782, "b": 6.649, "c": 12.36, "beta": 102.23}, "sites": [["Ag", "2a", 0.0096, -0.0092, 0.3781], ["Ag", "2a", 0.0511, 0.0185, 0.8836], ["C", "2a", 0.013, 0.0152, 0.1258], ["C", "2a", 0.0429, 0.0083, 0.6285], ["C", "2a", 0.1378, 0.543, 0.9105], ["C", "2a", 0.1615, 0.4717, 0.3329], ["C", "2a", 0.1748, 0.4457, 0.445], ["C", "2a", 0.1925, 0.0442, 0.6396], ["C", "2a", 0.2141, 0.6477, 0.8444], ["C", "2a", 0.2097, 0.4721, 0.0135], ["C", "2a", 0.2205, 0.9902, 0.2301], ["C", "2a", 0.2327, 0.9841, 0.1214], ["C", "2a", 0.2621, 0.1852, 0.7159], ["C", "2a", 0.2685, 0.942, 0.5725], ["C", "2a", 0.3563, 0.6834, 0.8811], ["C", "2a", 0.3511, 0.5107, 0.0507], ["C", "2a", 0.4024, 0.2287, 0.7219], ["C", "2a", 0.409, 0.9852, 0.5789], ["C", "2a", 0.4255, 0.6172, 0.9852], ["C", "2a", 0.476, 0.1305, 0.6526], ["N", "2a", 0.0244, 0.5118, 0.2871], ["N", "2a", 0.0454, 0.4695, 0.4689], ["N", "2a", 0.082, 0.01, 0.2323], ["N", "2a", 0.1019, 0.0004, 0.056], ["H", "2a", 0.1612, 0.7026, 0.7637], ["H", "2a", 0.155, 0.3825, 0.0642], ["H", "2a", 0.2049, 0.2647, 0.7689], ["H", "2a", 0.2177, 0.8254, 0.5166], ["H", "2a", 0.2384, 0.4582, 0.2825], ["H", "2a", 0.2657, 0.4117, 0.5086], ["H", "2a", 0.3, 0.9835, 0.3053], ["H", "2a", 0.3243, 0.9696, 0.0865], ["H", "2a", 0.4117, 0.7657, 0.8279], ["H", "2a", 0.4036, 0.4568, 0.1315], ["H", "2a", 0.4538, 0.3408, 0.7803], ["H", "2a", 0.4148, 0.6656, 0.343], ["H", "2a", 0.4667, 0.904, 0.5267], ["H", "2a", 0.4642, 0.1489, -0.0152]], "relaxed_in": "r²SCAN+rVV10", "starting_structure": "a measured one from the Crystallography Open Database"}, "ground_state": {"method": "r²SCAN+rVV10", "program": "our DFT code", "energy_above_hull_meV_per_atom": 214, "magnetic_order": "none"}, "notes_on_the_results": {"notes": ["Charges from +1 to −1 were calculated, in a supercell of 152 atoms whose images lie 11.8 Å apart. There, at one mean-value k-point, away from Γ, VASP relaxed eleven defect structures with PBEsol, and then, with r²SCAN+rVV10, the best at each charge that the defect held. A relaxation stops, often at its first step in the second functional, once it is predicted to gain under 4 meV more in the first or 8 meV in the second, and that gain is counted. One that runs out of steps may have up to 50 meV left. The size correction (after Kumagai and Oba) uses a static permittivity of 3.1 to 3.8 by axis. Of three sites it is on the one that is lowest at a charge of −1, by 0.02 and 0.06 eV in PBEsol. Its other charges were started only there, and on another site its levels may differ. Of the four sites that N has, only three were calculated.", "The band edges are HSE06's, by our DFT code, 3.8 eV apart. Aligned by the mean electrostatic potential, HSE06's valence-band top lies 0.34 eV below r²SCAN+rVV10's, and its conduction-band bottom 0.35 eV above r²SCAN+rVV10's, whose gap is 3.09 eV with the supercell's settings. Unless it is said below, a deep level stays put while those edges move, so its depth changes by that edge's shift.", "The defect's levels aren't settled, since at a charge of 0 a run didn't finish or didn't settle.", "The study goes on without counting those runs of the defect, so none of the numbers below is settled. As the Fermi level rises through the gap, the defect's charge goes from +1 to 0, then −1. (+1/0) lies 0.61 eV above the valence-band top and 3.17 eV below the conduction-band bottom. (0/−1) lies 2.17 eV above the valence-band top and 1.60 eV below the conduction-band bottom. A missing state could only deepen the acceptor level.", "At a charge of −1, it has 2 C at 1.82 Å, where N had 2 C at 1.36 Å, and lies 0.4 Å off the site, and one H atom has moved 1.3 Å away from the defect's site. At a charge of 0, with one unpaired electron and 55% of the atoms' spin on two C, one Si and one Ag, it has 2 C at 1.81 to 1.86 Å, where N had 2 C at 1.36 Å, and lies 0.5 Å off the site, and one H atom has moved 1.3 Å away from the defect's site. At a charge of +1, it has 2 C at 1.84 to 1.90 Å and 1 N at 1.99 Å, where N had 2 C at 1.36 Å, and lies 0.9 Å off the site, and 2 H atoms have moved 0.9 Å off their sites.", "Formation energy, not settled: 4.53 eV with the Fermi level in mid-gap (3.93 eV at the valence-band top and 2.93 eV at the conduction-band bottom), with chemical potentials, counted from the elements at 0 K, of −2.52 eV for Si and −0.49 eV for N, in equilibrium with elemental C, solid CH₄ from the Materials Project, solid NH₃ from the Materials Project and solid Si₂N₃H from Alexandria. By these energies the crystal can't form from H₂ and N₂ at 1000 K and 1 bar (−0.71 eV for H and −1.03 eV for N), so, of the growths that its competing phases allow, the one that needs the least of those gases is taken, whether or not it is the best. These energies put the crystal 214 meV per atom above its competing phases of other formulas, so it is taken as level with them, which narrows the chemical potentials' range or fixes them.", "At a charge of −1 the defect can capture a hole from the valence-band top, which frees 2.17 eV. Its luminescence isn't settled, since its levels aren't, so these numbers are only for information. The atoms then move, by 3.3 amu^½ Å in mass-weighted distance, and give 0.31 eV to phonons, so the emission peaks at 1.87 eV. Of that relaxation, 0.04 eV is the correction for the cell's size, mostly for the ions' polarisation beyond it. The motion and its forces are only those within the cell. By the forces that set off that motion, the phonons' mean energy is 80 meV, and so the Huang–Rhys factor is 3.8. That makes the band 0.37 eV wide at half its height in the cold, and 0.39 eV at 300 K. The two states' parabolas cross 2.9 eV up, which is the classical barrier to capture without light. Any error in HSE06's gap passes into these energies.", "At a charge of 0 at least one starting structure didn't settle, or rearranged the whole cell, and is left out.", "The remaining notes are on the crystal's structure and ground state.", "Its volume ends 9% smaller than in the measured structure from which it began. The calculation leaves out thermal and zero-point expansion."]}, "run_times": {"this_property": ["Our DFT code, r²SCAN single point, 2 runs (76 atoms): 14 s (18 k-points) and 25 s (48 k-points) on 16 vCPUs (AMD EPYC).", "Our DFT code, r²SCAN single point with band energies, 4 runs (76 atoms): from 16 s (30 k-points, bands at 4 k-points) to 39 s (18 k-points, bands at 38 k-points) on 16 vCPUs (AMD EPYC), summing to 1.9 min.", "Our DFT code, HSE06 single point with band energies (76 atoms, 8 k-points, bands at 2 k-points): 4.2 min on 32 vCPUs (AMD EPYC).", "Our DFT code, r²SCAN DFPT Γ-point phonons, permittivity and Born charges with their ground state (76 atoms, 18 k-points, further k-points of its own for the field's response): 7.0 min on 16 vCPUs (AMD EPYC).", "pydefect, finite-size charge corrections, 11 runs: 2 to 4 s each on 4 vCPUs (AMD EPYC), summing to 28 s.", "Its runs, timed or not, include those on the perfect crystal, and any on an element, but not those behind its hull of competing phases."]}}